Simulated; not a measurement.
{"formula": "TiSi2O6", "space_group": "C2/c", "property": "point defect", "of": {"defect": "interstitial Ti"}, "method": {"name": "HSE06 supercell at one k-point, with the atoms held where r²SCAN left them after a search in PBEsol, and corrected for its size", "program": "VASP 6.6.1, with our DFT code for the band gap and the permittivities, and pydefect 0.10.1 for the correction"}, "notes": ["Charges from +4 to 0 were calculated, in a supercell of 72 atoms whose images lie 9.6 Å apart. There, at one mean-value k-point, away from Γ, VASP relaxed 19 defect structures with PBEsol, and then, with r²SCAN, the best at each charge that the defect held. A relaxation stops, often at its first step in the second functional, once it is predicted to gain under 4 meV more in the first or 8 meV in the second, and that gain is counted. One that runs out of steps may have up to 50 meV left. The size correction (after Kumagai and Oba) uses a static permittivity of 7.9 to 10.0 by axis.", "VASP then ran HSE06 on five of the defect's structures and on the perfect cell, with the atoms held. Those are the states that were stable in r²SCAN or might become so, with any other spin that lay lowest in PBEsol but that neither of the two could hold, and the hybrid hasn't tested any other charge. The valence-band top is the perfect cell's highest level, moved by r²SCAN's step from its k-point to the true top, and the gap of 5.2 eV is HSE06's by our DFT code.", "Each charge's spin was chosen at a k-point that splits degenerate levels, and in PBEsol unless another came close there, so a higher one may be the true one. Only its likeliest places were calculated, so a lower one may have been missed. Only the nearest neighbours are listed, so longer bonds may be left out.", "The remaining notes are on the crystal's structure and ground state.", "In a wide-gap oxide of Ti, V, Nb, Ta, Mo or W, the gap in r²SCAN is typically 0 to 15% below the measured edge of absorption, by our tests."], "caution": "Some of these results are doubtful; see the notes after them.", "structure": {"cell": {"a": 9.615, "b": 8.729, "c": 5.312, "beta": 109.93}, "sites": [["Ti", "4e", 0, 0.1083, 0.25], ["Si", "8f", 0.2017, 0.4164, 0.2499], ["O", "8f", 0.1166, 0.0697, 0.6332], ["O", "8f", 0.1397, 0.2422, 0.2226], ["O", "8f", 0.1419, 0.4931, 0.9574]], "relaxed_in": "r²SCAN", "starting_structure": "a calculated one from the Materials Project"}, "values": {"host_band_gap_eV": 5.21, "stable_charges": [4, 3, 2, 1, 0], "further_charges_may_be_stable": true, "transition_levels": [{"charges": "+4/+3", "above_valence_band_eV": 0.91, "below_conduction_band_eV": 4.31}, {"charges": "+3/+2", "above_valence_band_eV": 3.11, "below_conduction_band_eV": 2.1}, {"charges": "+2/+1", "above_valence_band_eV": 3.22, "below_conduction_band_eV": 2.0}, {"charges": "+1/0", "above_valence_band_eV": null, "below_conduction_band_eV": null}]}, "ground_state": {"method": "r²SCAN", "program": "our DFT code", "energy_above_hull_meV_per_atom": 24, "magnetic_order": "none"}, "notes_on_the_results": {"notes": ["A carrier is widely spread in the hybrid. In so small a cell its exchange with itself and the size correction then make its level too deep, so that isn't settled.", "As the Fermi level rises through the gap, the defect's charge goes from +4 to +3, then +2, then +1, then 0. (+4/+3) lies 0.91 eV above the valence-band top and 4.31 eV below the conduction-band bottom. (+3/+2) lies 3.11 eV above the valence-band top and 2.10 eV below the conduction-band bottom. (+2/+1) lies 3.22 eV above the valence-band top and 2.00 eV below the conduction-band bottom. (+1/0) isn't settled, and came out 4.84 eV above the valence-band top and 0.37 eV below the conduction-band bottom. No negative state was found to be stable in the gap.", "Counting from the valence-band top, the study from r²SCAN's energies, in the same gap, has (+4/+3) at 1.31 eV; (+3/+2) at 3.03 eV; (+2/+1) at 3.61 eV; (+1/0) not settled.", "At a charge of +4, it has 6 O at 1.97 to 2.20 Å, and one O atom has moved 0.8 Å towards it. At a charge of +3, with one unpaired electron and 97% of the atoms' spin on one Ti, it has 6 O at 2.11 to 2.21 Å. At a charge of +2, with two unpaired electrons and 95% of the atoms' spin on two Ti, it has 6 O at 2.09 to 2.26 Å. At a charge of +1, with three unpaired electrons and 95% of the atoms' spin on three Ti, it has 6 O at 2.09 to 2.31 Å. At a charge of 0, with four unpaired electrons and 81% of the atoms' spin on four Ti, it has 6 O at 2.10 to 2.41 Å.", "At a charge of +2, HSE06 leaves a force of 1.4 eV/Å, net of any in the perfect cell, on an atom, so that state might gain up to some tenths of an eV by relaxing. At a charge of 0 a carrier has a wide orbital, which in so small a cell gains up to 0.16 eV too much by exchange with itself, so it may be bound that much less.", "Where Ti has a partly filled d or f shell, its levels are less sure, since its structures and spins come from semilocal functionals, and a hybrid too can misplace such a shell. No run was made at a negative charge, since the search stops where PBEsol shows no level of the defect's own for more electrons, so such a state isn't ruled out.", "The charge +2 is stable by only 0.06 eV, which is within this method's error, so it may not be stable at all. In such a compound of Ti, HSE06's gap may be too wide as well as too narrow, and the levels' depths err with it."], "on_the_method": {"known_error": "This sort of defect wasn't checked systematically, but donors' levels deeper than 0.1 eV were 0.3 eV from measured ones on average, and anion vacancies' 0.5 eV."}}, "run_times": {"this_property": ["Our DFT code, r²SCAN single point (18 atoms, 48 k-points): 3 s on 16 vCPUs (AMD EPYC).", "Our DFT code, HSE06 single point with band energies (18 atoms, 30 k-points, bands at 3 k-points): 72 s on 16 vCPUs (Intel Xeon).", "Our DFT code, r²SCAN single point with band energies (18 atoms, 96 k-points, bands at 4 k-points): 2 s on one H100 GPU.", "Our DFT code, r²SCAN DFPT Γ-point phonons, permittivity and Born charges with their ground state (18 atoms, 48 k-points, further k-points of its own for the field's response): 4 s on one H100 GPU.", "pydefect, finite-size charge corrections, 23 runs: 2 to 4 s each on 4 vCPUs, summing to 61 s.", "Its runs, timed or not, include those on the perfect crystal, and the semilocal search for the defect's structures."]}}